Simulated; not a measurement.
{"formula": "Mn2Pd8Sb", "space_group": "C2/m", "property": "magnetic ground state among collinear orders", "method": {"name": "r²SCAN", "program": "dft", "known_error": "On metals of V to Ni other than oxides and halides in our tests, it told rightly whether a magnet has a net moment or is an antiferromagnet in 82 of 96, made strong magnets' net moments 14% too large on average, and gave moments to 13 of 22 that have no magnetic order. Its competing phases and elements may have used any of our builds. Put on one zero, their energies agreed within 0.13 meV per atom in nine of ten, but about one magnetic run in fifty ended in another state."}, "notes": ["The moments are spins alone, and a site's is that within a sphere whose radius is about 0.4 of its atom's shortest bond.", "A label such as Pd3 counts that element's sites, in the structure's order.", "The values with spin–orbit coupling rest on a further run, with no atom moved and the spins started along c. All the others leave it out.", "Plain r²SCAN's moments in the antiferromagnetic metals that we tested were about right where the measured ones are large, but 1 to 2 μB too high where those are about 2 μB or less. Plain r²SCAN also gives moments, small or large, to many metals that have no magnetic order."], "caution": "Some of these results are doubtful; see the notes after them.", "values": {"magnetic_order": "antiferromagnetic", "kind_of_order_is_decided_in_this_method": true, "net_moment_μB_per_formula_unit": 0.0, "site_moments_μB": {"Mn": [4.14, -4.14], "Pd3": [0.04, -0.04]}, "with_spin_orbit": {"sizes_of_spin_moments_μB": {"Mn": 4.13}}, "without_it_on_the_same_k_points": {"sizes_of_spin_moments_μB": {"Mn": 4.14}}, "list_of_orders": [{"order": "the ground state's order (spins opposed in all of the Mn–Mn pairs at 2.99 Å, all at 4.63 Å and none at 6.03 Å)", "energy_meV_per_magnetic_atom": -64}, {"order": "spins opposed in all of the Mn–Mn pairs at 2.99 Å, all at 4.63 Å and all at 6.03 Å", "energy_meV_per_magnetic_atom": -51}, {"order": "spins opposed in all of the Mn–Mn pairs at 2.99 Å, none at 4.63 Å and all at 6.03 Å", "energy_meV_per_magnetic_atom": -44}, {"order": "spins opposed in all of the Mn–Mn pairs at 2.99 Å, none at 4.63 Å and none at 6.03 Å", "energy_meV_per_magnetic_atom": -44}, {"order": "parallel spins", "energy_meV_per_magnetic_atom": 0}]}, "structure": {"cell": {"a": 14.094, "b": 4.054, "c": 6.113, "beta": 104.36}, "sites": [["Mn", "4i", 0.2774, 0, 0.3528], ["Pd", "4i", 0.096, 0, 0.4598], ["Pd", "4i", 0.1793, 0, 0.9172], ["Pd", "4i", 0.3504, 0, 0.7948], ["Pd", "4i", 0.4571, 0, 0.2667], ["Sb", "2a", 0, 0, 0]], "relaxed_in": "r²SCAN", "starting_structure": "a calculated one from the Alexandria database"}, "ground_state": {"method": "r²SCAN", "program": "dft", "energy_above_hull_meV_per_atom": 18}, "notes_on_the_results": {"notes": ["By their coarse meshes of k-points, the list's energies can be several meV off.", "Spins are opposed in all of the Mn–Mn pairs at 2.94 Å and in none at 4.05 Å. The spins form alternating (010) layers, 2.0 Å apart.", "This is the lowest state found from 12 collinear starts. The list's distances and energies, per Mn, are from rougher runs with fewer k-points, on the structure relaxed from parallel spins. With the two compared states relaxed and with the full k-points, this state lies 64 meV per Mn below parallel spins. The list leaves out further states, from −30 up."]}}